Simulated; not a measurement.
{"property": "XPS core-level shifts at a defect", "host": "bulk 2H-MoS₂", "formula": "MoS2", "space_group": "P6_3/mmc", "defect": "N on a site of S next to an interstitial H", "symbol": "N_S–H_i(0)", "charge": 0, "series": ["Core-level shifts of N in bulk 2H-MoS₂", "Core-level shifts of the host's atoms around a guest on a site of S next to an interstitial H in bulk 2H-MoS₂"], "method": "Every value is calculated by DFT, and not measured, in the plane-wave PAW program VASP 6.6.1. The cell has 120 sites, on the measured lattice (Physical Review B 65, 0921051, 2002), with one mean-value k-point, a cutoff of 410 eV and the PAW files H, Mo_sv, N and S_GW. The start is the lowest state of this charge in an earlier search of many sites, shapes and spins, in r²SCAN and HSE06. Its relaxation is in the meta-GGA r²SCAN, as a closed shell. That state's bonds, charges and core levels are used to choose at most three atoms, within 5.5 Å of the defect. On that structure, r²SCAN, the screened hybrid HSE06 and the GGA PBEsol give each one's binding energy as the difference of two total energies (ΔSCF), without and with a whole core hole. Its electron leaves the cell, the valence electrons relax, and the atoms and the other core electrons are held. The hole has no spin, and there is no spin–orbit coupling. Such an energy holds a constant of the PAW file, so only its shift is given, from a reference in the same supercell. Our own code aligns each cell with the perfect one by its far atoms' core levels, and takes out the potential of a charged defect's images, as Kumagai and Oba's point charges (Phys. Rev. B 89, 195205) in the crystal's calculated static permittivity. Bader charges are from critic2, with the smooth valence density summed in the whole density's basins, so they can differ from all-electron ones. The warm-ups start from neutral atoms' density, which in a charged cell draws a harmless warning from VASP's mixer (BRMIX).", "definitions": "A positive shift is to a higher binding energy. It's that between two peaks of one sample, with one Fermi level, in the limit of few defects. A defect that moves the Fermi level also moves all the peaks together, which isn't counted. A charged defect's own potential is counted, with no screening by free carriers or by a nearby defect of the other sign. The initial-state part is from the Kohn–Sham core level in the ground state, and the screening part is the rest, which is negative where the electrons screen the hole better than at the reference. The final state is the one that an SCF with a closed shell reached, and there are no satellites, widths or intensities. Few atoms lie beside a dilute defect, so a shift doesn't show that its peak could be seen. A small v is a vacancy.", "lab_check": "This method missed its lab check, whose mark was a mean miss of 25%. On 36 shifts of a host's atom with one or two known bonds changed, r²SCAN's mean miss was 0.63 eV, or 56% of the measured shifts' mean size (59% in HSE06 and 52% in PBEsol). Of the 34 that were measured at 0.3 eV or more, it gave 33 the right sign and 1 almost no shift, but it gave the smaller shift of Si–H in silicon the wrong sign. All are lines of O, C, Si, Ge or As, so no metal's line was checked, and none was measured at a lone defect in a bulk crystal. They are of the same bond at a surface, at an interface or in a film, where its strain, screening and charge differ. Our shift was too large in 13 of the 14 where our defect was charged (mostly O–H), and too small in 15 of the 22 where it was neutral. On 6 shifts between two forms of a guest, mostly in heavily doped or implanted samples, r²SCAN's mean miss was 2.55 eV (89%), with every sign right. Most of that miss is from two shifts in SiO₂ between forms of opposite charge, which it made about 2.5 times too large.", "known_error": "In our tests in r²SCAN, a cell about twice as large moved 35 shifts at 16 charged defects by a mean 0.02 eV (1.5% of their mean size) and at most 0.08, and 12 shifts at 6 neutral ones by a mean 0.04 eV (6%) and at most 0.15, at a deep defect in silicon. A cutoff of 600 eV with harder PAW files for the light elements moved 20 shifts by a mean 0.01 eV (0.7%). Like atoms' core levels in the perfect cells differ by up to 0.04 eV, and mostly by under 0.01, so a shift of under 0.1 eV means little. Searching 61 defects again, with three times the random moves, found a lower state at 7 of their 183 stable charges (4%).", "notes": ["A list of an atom's neighbours stops at twelve or fourteen, and may skip mere contacts, so more atoms can lie within its range of lengths.", "H has no core level.", "In our test on one pair of gas molecules, the frozen core of this PAW file for Mo made the Mo 3d shift 7% larger than all-electron ΔSCF's in PySCF.", "In our tests on a few gas molecules, the frozen core of this PAW file for S made S 2p shifts about 6% larger than all-electron ΔSCF's in PySCF."], "lines": [{"line": "N 1s", "atom": "N1", "which": "the defect's own N", "neighbours_in_r²SCAN": "1 H at 1.02 Å and 3 Mo at 2.09 Å", "Bader_charge_in_r²SCAN_e": -1.3, "against": "the line of N_S(-1) in the same crystal", "shift_eV": {"r²SCAN": 1.73, "HSE06": 1.75, "PBEsol": 1.65}, "agreement_between_methods": "The three methods agree on the sign. They span 0.10 eV, or 6% of their mean size.", "parts_in_r²SCAN_eV": {"initial_state": 1.2, "screening": 0.53}, "alignment_and_images_included_in_r²SCAN_eV": 0.27, "reference_sites_in_r²SCAN": [{"neighbours": "3 Mo at 2.02 Å", "Bader_charge_e": -1.12}]}, {"line": "Mo 3d", "atom": "Mo4", "which": "the Mo whose bonds the defect changes most, or one of several such, which is on or near a site of its own, 2.1 Å from the nearest part of the defect", "neighbours_in_r²SCAN": "1 N at 2.09 Å and 5 S at 2.40 to 2.41 Å", "Bader_charge_in_r²SCAN_e": 1.37, "against": "the line of Mo in the perfect crystal", "shift_eV": {"r²SCAN": 0.07, "HSE06": 0.08, "PBEsol": 0.07}, "agreement_between_methods": "The three methods agree that it's within 0.1 eV of zero. They span 0.01 eV.", "parts_in_r²SCAN_eV": {"initial_state": 0.06, "screening": 0.01}, "alignment_and_images_included_in_r²SCAN_eV": -0.05, "reference_sites_in_r²SCAN": [{"neighbours": "6 S at 2.40 Å", "Bader_charge_e": 1.26}]}, {"line": "S 2p", "atom": "S15", "which": "of the S at and around the defect, the one with the largest initial-state shift, which is on or near a site of its own, 3.2 Å from the nearest part of the defect", "neighbours_in_r²SCAN": "3 Mo at 2.40 to 2.42 Å", "Bader_charge_in_r²SCAN_e": -0.64, "against": "the line of S in the perfect crystal", "shift_eV": {"r²SCAN": -0.05, "HSE06": -0.06, "PBEsol": -0.05}, "agreement_between_methods": "The three methods agree that it's within 0.1 eV of zero. They span 0.01 eV.", "parts_in_r²SCAN_eV": {"initial_state": -0.06, "screening": 0.01}, "alignment_and_images_included_in_r²SCAN_eV": -0.05, "reference_sites_in_r²SCAN": [{"neighbours": "3 Mo at 2.40 Å", "Bader_charge_e": -0.63}]}], "structure_in_r²SCAN": {"shape": "One N lies 0.49 Å from a 3-fold site of S, with 1 H at 1.02 Å and 3 Mo at 2.09 Å. One H lies between the sites, with 1 N at 1.02 Å, 3 Mo at 2.77 Å and 8 S at 3.11 to 3.16 Å. Those two atoms are 1.02 Å apart.", "largest_force_eV_per_Å": 0.01, "triplet_above_the_closed_shell_at_this_structure_and_k_point_eV": 1.28, "nearest_and_most_shifted_atoms": {"columns": "atom, x, y and z (Å from the defect's middle), Bader charge (e), and initial-state shift (eV; Mo 3d, N 1s and S 2p) from its own site in the perfect crystal, or for one of the defect's own atoms from its reference", "rows": ["N1 0.000 0.000 0.511 -1.30 +1.20", "H2 0.000 0.000 -0.510 +0.48 –", "Mo3 0.000 -1.780 1.612 +1.37 +0.06", "Mo4 -1.542 0.891 1.612 +1.37 +0.06", "Mo5 1.543 0.890 1.611 +1.37 +0.06", "S6 0.000 0.002 3.227 -0.61 -0.05", "S7 -1.578 0.906 -3.030 -0.65 +0.03", "S8 1.583 0.906 -3.030 -0.65 +0.03", "S9 0.002 -1.831 -3.029 -0.65 +0.03", "S10 1.559 2.698 0.025 -0.64 -0.05", "S11 -1.559 2.698 0.025 -0.64 -0.05", "S12 -1.557 -2.699 0.027 -0.64 -0.06", "S13 1.558 -2.699 0.027 -0.64 -0.05", "S14 -3.119 0.001 0.026 -0.64 -0.05", "S15 3.119 0.001 0.026 -0.64 -0.06", "Mo16 0.000 3.652 1.576 +1.26 -0.03"]}, "references": {"N_S(-1)": "One N lies 0.54 Å from a 3-fold site of S, with 3 Mo at 2.02 Å."}, "primitive_cell_Å": ["3.1690 0.0000 0.0000", "-1.5845 2.7444 0.0000", "0.0000 0.0000 12.3240"], "supercell_matrix": [[4, 0, 0], [0, -1, -1], [3, 5, 0]], "nearest_image_Å": 12.7}, "run_times": ["r²SCAN relaxation in VASP, with core levels and a triplet's single point, 2 runs (120 to 121 atoms): 518 to 1,037 s each on 16 vCPUs (AMD EPYC, Intel Xeon).", "r²SCAN relaxation of the perfect cell in VASP, with core levels (120 atoms): 295 s on 16 vCPUs (AMD EPYC).", "r²SCAN single point in VASP, and its Bader charges in critic2, 3 runs (120 to 121 atoms): 253 to 639 s each on 16 vCPUs (AMD EPYC, Intel Xeon).", "r²SCAN single points without a core hole and with each, in VASP, from a semilocal warm-up, 4 runs (120 to 121 atoms): 392 to 836 s each on 16 vCPUs (AMD EPYC, Intel Xeon).", "HSE06 single point without a core hole, in VASP, from a semilocal warm-up, 3 runs (120 to 121 atoms): 1,136 to 1,664 s each on 16 vCPUs (AMD EPYC).", "HSE06 single point with a core hole, in VASP, from a semilocal warm-up, 6 runs (120 to 121 atoms): 1,274 to 1,929 s each on 16 vCPUs (AMD EPYC, Intel Xeon).", "PBEsol single points without a core hole and with each, in VASP, from a semilocal warm-up, 4 runs (120 to 121 atoms): 191 to 658 s each on 16 vCPUs (AMD EPYC, Intel Xeon).", "PBEsol single point without a core hole, in VASP, from a semilocal warm-up (120 atoms): 118 s on 16 vCPUs (AMD EPYC)."]}